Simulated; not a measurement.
{"formula": "Cs2CoMnSe4", "space_group": "C2/c", "property": "altermagnetism and spin splitting", "method": {"name": "r²SCAN+rVV10", "program": "dft", "known_error": "Its classing of a given order agreed with a second analysis for all 137 antiferromagnets in our tests, so it is as sure as the calculated order and structure."}, "notes": ["The remaining notes are on the crystal's structure and ground state.", "r²SCAN's large moments can open a gap in a chalcogenide or pnictide of Fe, Co or Ni that is really a metal, as FeSe is, though a real gap may also be over twice as wide.", "r²SCAN+rVV10 can choose the wrong magnetic order, or give one to a crystal that really has none."], "values": {"is_altermagnet": false, "largest_spin_moment_within_a_sphere_μB": 3.48}, "structure": {"cell": {"a": 5.62, "b": 14.596, "c": 12.022, "beta": 95.84}, "sites": [["Cs", "8f", 0.2188, 0.1413, 0.1082], ["Co", "4e", 0, 0.8959, 0.25], ["Mn", "4e", 0, 0.3949, 0.25], ["Se", "8f", 0.2167, 0.1957, 0.6367], ["Se", "8f", 0.2327, 0.4886, 0.1404]], "relaxed_in": "r²SCAN+rVV10", "starting_structure": "a calculated one from the Alexandria database"}, "ground_state": {"method": "r²SCAN+rVV10", "program": "dft", "energy_above_hull_meV_per_atom": 17, "magnetic_order": "antiferromagnetic"}, "notes_on_the_results": {"notes": ["In the calculated order, spins are opposed in all of the Co–Mn pairs at 2.81 Å. The real crystal's pattern can be another.", "It isn't an altermagnet, since an inversion takes one spin's atoms to the other's, which makes the two spins' bands the same at every k-point. None of the orders that were searched is one.", "The remaining notes are on the crystal's structure and ground state.", "The crystal's relaxation began in space group Fddd with 16 atoms in the primitive cell, and didn't keep that symmetry."]}}